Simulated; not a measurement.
{"formula": "C13H20ClGaN2O2", "space_group": "P-1", "property": "orbital make-up of the electronic states", "method": {"name": "r²SCAN+rVV10, with Löwdin's projections of the states", "program": "our DFT code", "known_error": "In our tests on 61 crystals, our DFT code and VASP agreed within 0.05 eV on a centre and 1 point on a share nine times in ten, but another choice of orbitals often changes a share by 10 to 60% of itself, and typically moves a centre by 0.1 eV, or by 0.3 for an early metal's d and 0.7 for a metal's p."}, "notes": ["Our DFT code projects the states on free atoms' orbitals, made orthogonal by Löwdin's method, and our own script averages over energy, so counts and shares are approximate.", "A shell's centre is the mean energy of the middle 80% of its filled states, over all its element's atoms, and its marks are the means around their 10% and 90% points. Its count includes its share of the bonds, so a formally empty shell has one too.", "What a shell has below the lowest energy that is counted, as in the 2s bands of N, O and F, is left out, so its count can be short.", "Energies are from the valence-band top, and states are counted down to −12 eV, or −17 for Ga 4s. A shell may have gaps between its marks, so its centre is a mean and needn't be a level. Weight in a distant band can pull a mark far out, and the centre too.", "The shares of the highest filled and the lowest empty state are means over any states that are degenerate with them. Those within 0.3 eV can differ, since a flatter band nearby can outweigh that state.", "The rest of the states lies in shells that aren't named, such as most elements' outer s, or in no orbital, as between the atoms.", "The remaining notes are on the crystal's structure and ground state.", "In a crystal of molecules, the gap in r²SCAN+rVV10 was typically 35 to 45% narrower than by G₀W₀ in our tests."], "values": {"filled_shells": {"N 2p": {"electrons_per_atom": 3.6, "centre_eV": -4.27, "lower_mark_eV": -8.7, "upper_mark_eV": -0.4}, "H 1s": {"electrons_per_atom": 0.7, "centre_eV": -5.14, "lower_mark_eV": -8.5, "upper_mark_eV": -3.0}, "Ga 4s": {"electrons_per_atom": 0.7, "centre_eV": -7.56, "lower_mark_eV": -13.1, "upper_mark_eV": -4.2}, "Ga 4p": {"electrons_per_atom": 0.9, "centre_eV": -4.79, "lower_mark_eV": -8.4, "upper_mark_eV": -2.3}, "C 2p": {"electrons_per_atom": 2.8, "centre_eV": -5.05, "lower_mark_eV": -8.2, "upper_mark_eV": -1.8}, "O 2p": {"electrons_per_atom": 4.7, "centre_eV": -3.9, "lower_mark_eV": -8.2, "upper_mark_eV": -0.8}, "Cl 3p": {"electrons_per_atom": 5.5, "centre_eV": -2.31, "lower_mark_eV": -4.2, "upper_mark_eV": -1.7}}, "shares_within_0.3_eV_of_the_valence_band_top_percent": {"C 2p": 51, "N 2p": 25, "O 2p": 15, "H 1s": 6, "Cl 3p": 1, "Ga 4p": 1, "the rest": 2}, "shares_within_0.3_eV_of_the_conduction_band_bottom_percent": {"C 2p": 58, "N 2p": 16, "H 1s": 10, "O 2p": 10, "Ga 4p": 1, "the rest": 4}, "shares_of_the_highest_filled_state_percent": {"C 2p": 56, "N 2p": 19, "O 2p": 16, "H 1s": 5, "Cl 3p": 3, "Ga 4p": 1, "the rest": 2}, "shares_of_the_lowest_empty_state_percent": {"C 2p": 56, "N 2p": 15, "H 1s": 12, "O 2p": 11, "Ga 4p": 1, "the rest": 4}}, "structure": {"cell": {"a": 7.332, "b": 8.527, "c": 12.26, "alpha": 72.42, "beta": 75.76, "gamma": 76.01}, "sites": [["N", "2i", 0.0917, 0.2995, 0.1275], ["N", "2i", 0.145, 0.4287, 0.3018], ["H", "2i", 0.0738, 0.0483, 0.8395], ["H", "2i", 0.1075, 0.2522, 0.588], ["H", "2i", 0.0983, 0.6196, 0.0733], ["H", "2i", 0.1335, 0.9041, 0.3182], ["H", "2i", 0.1965, 1.0029, 0.409], ["H", "2i", 0.2192, 0.9412, 0.0469], ["H", "2i", 0.2354, 0.6603, 0.2243], ["H", "2i", 0.2753, 0.3922, 0.9724], ["H", "2i", 0.2954, 0.1317, 0.9643], ["H", "2i", 0.3432, 0.8183, 0.3812], ["H", "2i", 0.3442, 0.6135, 0.0255], ["H", "2i", 0.3408, 0.3961, 0.5273], ["H", "2i", 0.3726, 0.0261, 0.0969], ["H", "2i", 0.3628, 0.5518, 0.3929], ["H", "2i", 0.391, 0.2949, 0.0924], ["H", "2i", 0.4108, 0.0382, 0.7649], ["H", "2i", 0.4174, 0.4836, 0.216], ["H", "2i", 0.4204, 0.9783, 0.6377], ["H", "2i", 0.4421, 0.154, 0.2599], ["H", "2i", 0.4829, 0.3473, 0.3976], ["Ga", "2i", 0.0784, 0.6152, 0.7433], ["C", "2i", 0.0689, 0.2797, 0.5035], ["C", "2i", 0.0814, 0.1522, 0.1163], ["C", "2i", 0.0846, 0.7824, 0.5017], ["C", "2i", 0.0832, 0.9215, 0.8352], ["C", "2i", 0.1815, 0.3783, 0.4083], ["C", "2i", 0.1944, 0.8828, 0.395], ["C", "2i", 0.2382, 0.5457, 0.0892], ["C", "2i", 0.2513, 0.0565, 0.0524], ["C", "2i", 0.2577, 0.8404, 0.7856], ["C", "2i", 0.2599, 0.3764, 0.066], ["C", "2i", 0.2671, 0.5343, 0.2103], ["C", "2i", 0.3503, 0.4214, 0.4338], ["C", "2i", 0.4218, 0.9312, 0.7313], ["O", "2i", 0.1477, 0.7624, 0.596], ["O", "2i", 0.2882, 0.6876, 0.7801], ["Cl", "2i", 0.2478, 0.3545, 0.7635]], "relaxed_in": "r²SCAN+rVV10", "starting_structure": "a measured one from the Crystallography Open Database"}, "ground_state": {"method": "r²SCAN+rVV10", "program": "our DFT code", "energy_above_hull_meV_per_atom": 148, "magnetic_order": "none"}, "notes_on_the_results": {"notes": ["The remaining notes are on the crystal's structure and ground state.", "Its volume ends 5% smaller than in the measured structure from which it began. The calculation leaves out thermal and zero-point expansion."]}, "run_times": {"this_property": ["Our DFT code, r²SCAN+rVV10 single point with density of states (78 atoms, 48 k-points, 280-point k-mesh for the density of states): 3.7 min on 16 vCPUs (Intel Xeon)."]}}